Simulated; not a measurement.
{"formula": "HfCrIr2", "space_group": "P4/mmm", "property": "optical response and colour of a metal", "method": {"name": "r²SCAN", "program": "dft", "known_error": "In our tests on 21 metals, its reflectance near 633 nm missed the measured one by 4 percentage points in the median, but by 19 to 28 in copper, TiN and AuAl₂, and in an earlier test by 38 in VN."}, "notes": ["The spectrum is that of independent particles, without local fields or spin–orbit coupling. The free electrons' damping isn't calculated, but taken as 0.1 eV. The transitions between bands are smeared by 0.1 eV, and their lifetimes, which would smooth peaks and dips, are left out.", "A reflectance is a flat surface's at normal incidence, and the colour is that of its mirror reflection in daylight. They and ε are means over polarisations. The film is free-standing and has that mean ε, and the sunlight is AM1.5G. The sphere is far smaller than the wavelength, and a value for a range is a mean over photon energy. The dip is the lowest clear local minimum from 390 to 750 nm, and its place is only rough.", "These are the figures of the magnetic order that is given, and can change much with that order. The plasma energy and colour can be far off if the moments are false.", "The lowest plasmon is taken as the first energy at which ε₁ rises through zero with an ε₂ under 2, or under 5 if that zero is sharp. The strongest peak of energy loss can lie far higher. Over 8 eV ε₁ often grazes zero, so the plasmon can be many eV wide, and another zero could have counted. Its energy hasn't been tested against measurement.", "The remaining notes are on the crystal's structure and ground state.", "r²SCAN puts the magnetic metals Cr, Fe and Co too low in energy beside many of their compounds, so one that has been made can seem unstable, most of all where that element is among its competing phases.", "r²SCAN can give a metal moments that are too large, or that the real one lacks, and can choose the wrong order."], "caution": "The crystal's structure or ground state is in some doubt; see the notes after the results.", "structure": {"cell": {"a": 4.148, "c": 3.626}, "sites": [["Hf", "1a", 0, 0, 0], ["Cr", "1c", 0.5, 0.5, 0], ["Ir", "2e", 0, 0.5, 0.5]], "relaxed_in": "r²SCAN", "starting_structure": "a calculated one from the Alexandria database"}, "values": {"unscreened_plasma_energy_of_free_electrons_eV": 4.59, "least_unscreened_plasma_energy_over_polarisations_eV": 4.04, "polarisation_of_plasmon_and_onset": "across c", "lowest_plasmon_eV": 13.96, "interband_onset_eV": null, "reflectance_percent": {"450 nm": 50, "550 nm": 52, "633 nm": 55, "650 nm": 55}, "permittivity_at_633_nm": {"ε1": 1.9, "ε2": 26}, "dip_in_reflectance": {"wavelength_nm": 500, "reflectance_percent": 47}, "interband_ε2": {"0.5 eV": 39, "0.75 eV": 29, "1 eV": 24, "1.25 eV": 24, "1.5 eV": 34, "2 eV": 24, "3 eV": 23, "5 eV": 14}, "colour_CIELAB": {"L*": 77, "a*": 3, "b*": 2, "C*": 4}, "sunlight_absorbed_by_an_opaque_piece_percent": 44, "daylight_through_a_10_nm_film_percent": 22, "width_of_hyperbolic_range_eV": 0.0, "absorption_of_a_small_sphere_in_water_um2_per_um3": {"400 to 700 nm": 10, "700 to 1350 nm": 4.5}, "mean_interband_ε2_from_800_to_2500_nm": 28}, "ground_state": {"method": "r²SCAN", "program": "dft", "energy_above_hull_meV_per_atom": 3, "magnetic_order": "antiferromagnetic", "kind_of_order_is_decided_in_this_method": false}, "notes_on_the_results": {"notes": ["The free electrons' plasma energy is 4.59 eV (4.8 across c and 4.0 along c). The plasmon is given for light polarised across c, where the crystal conducts best. That polarisation's ε₁ first rises through zero at 1.07 eV, but with an ε₂ of 17 that is too damped to count as a plasmon. The lowest zero that is sharp, or has little loss, is the plasmon at 13.96 eV.", "Up to 8 eV, the mean ε₂ of the transitions between bands has local peaks of 35 at 1.6 eV and 23 at 3.0 eV. For light polarised across c, the ε₂ of the transitions between bands is already over 1 at 0.3 eV, the lowest energy that is looked at, so no onset is given. A clear window, in which it stays under 1 just above the plasmon, is looked for only where the plasmon lies under 5 eV.", "At 633 nm, by axis, ε is 6.5 + 20i across c and −7.2 + 37i along c. Depending on the polarisation, it reflects 50% across c and 66% along c, a contrast of 17 points by the unrounded values.", "The absorption of a small sphere of it in water has no strong, clear peak between 0.5 and 5 eV, but rises to 40 μm² per μm³ by 5 eV. The sphere's plasmon needs ε₁ near −3.5 and a small ε₂.", "From 3.65 eV to 4.91 eV, ε₁ is negative for one polarisation and positive for another, and that is the widest of several such stretches. But to count as hyperbolic it has to be larger in size than ε₂ in both, and no such range is 0.05 eV wide. Within that stretch it comes nearest at 4.13 eV, where ε is −3.9 + 19i across c and 3.3 + 17i along c.", "The remaining notes are on the crystal's structure and ground state.", "The magnetic order is undecided, since the lowest states are too close to rank with confidence."]}, "run_times": {"this_property": ["r²SCAN single point with independent-particle optics (8 atoms, 12×12×12 k-mesh, 155 bands, k·p interpolation between the k-points, spin-polarised): 72 s on 16 vCPUs (AMD EPYC)."]}}